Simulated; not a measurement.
{"formula": "SiC", "space_group": "P6_3mc", "property": "point defect", "of": {"defect": "P on Si's site", "site": ["Si", "2a", 0, 0, 0]}, "method": {"name": "HSE06 supercell at one k-point, with the atoms relaxed from where r²SCAN left them after a search in PBEsol, and corrected for its size, with r²SCAN's changes of energy in a larger supercell of 184 atoms", "program": "VASP 6.6.1, with our DFT code for the band gap and the permittivities, and pydefect 0.10.1 for the correction", "known_error": "Twenty donors' levels were 0.13 eV from measured ones on average, but the eight deeper than 0.1 eV were 0.3 off and the worst 1.2; those tests had no larger supercell and no relaxation in the hybrid."}, "notes": ["A DX centre isn't ruled out, since the search has missed that deep state of charge −1 in other such donors. Only the nearest neighbours are listed, so longer bonds may be left out. An element's sites are numbered in the order in which the structure lists them.", "The remaining notes are on the crystal's structure and ground state.", "A crystal with this formula and space group has been made, but this one began from another, predicted structure, and needn't have the same arrangement of atoms.", "The gap in r²SCAN is typically 20 to 30% too narrow, by our tests."], "caution": "Some of these results are doubtful; see the notes after them.", "structure": {"cell": {"a": 3.078, "c": 10.076}, "sites": [["Si", "2a", 0, 0, 0], ["Si", "2b", "1/3", "2/3", 0.2501], ["C", "2a", 0, 0, 0.1874], ["C", "2b", "1/3", "2/3", 0.4381]], "relaxed_in": "r²SCAN", "starting_structure": "a calculated one from the Alexandria database"}, "values": {"host_band_gap_eV": 3.14, "stable_charges": [1, 0], "further_charges_may_be_stable": true, "transition_levels": [{"charges": "+1/0", "above_valence_band_eV": 3.09, "below_conduction_band_eV": 0.05, "kind": "shallow donor"}]}, "measured": ["Measured on SiC (4H, P63mc): defect level below the conduction band 53 meV (for P, donor, dopant activation energy, ion-implanted).", "Measured on SiC (4H, P63mc): defect level below the conduction band 93 meV (for P, donor, deeper of two levels).", "Measured on SiC (4H, P63mc): defect level below the conduction band 93 meV (for P, 300 K, donor, cubic site).", "Measured on SiC (4H, P63mc): defect level below the conduction band 60 meV (for P, donor, hexagonal site).", "Measured on SiC (4H, P63mc): defect level below the conduction band 53 meV (for P, donor, hexagonal site, electrical measurements)."], "ground_state": {"method": "r²SCAN", "program": "our DFT code", "energy_above_hull_meV_per_atom": 0, "magnetic_order": "none"}, "notes_on_the_results": {"notes": ["Charges from +1 to −1 were calculated, in a supercell of 96 atoms whose images lie 10.1 Å apart. There, at one mean-value k-point, away from Γ, VASP relaxed 16 defect structures with PBEsol, and then, with r²SCAN, the best at each charge that the defect held. A relaxation stops, often at its first step in the second functional, once it is predicted to gain under 4 meV more in the first or 8 meV in the second, and that gain is counted. One that runs out of steps may have up to 50 meV left. The size correction (after Kumagai and Oba) uses a static permittivity of 9.8 to 10.4 by axis. Each of two sites of Si had its own search through the charges. The numbers here are for the site Si1, on which the defect costs least in r²SCAN, to within 0.05 eV, at a charge of +1.", "VASP then relaxed the perfect cell and two of the defect's structures in HSE06, on the same lattice. The perfect cell's atoms hardly moved. The valence-band top is the perfect cell's highest level, moved by r²SCAN's step from its k-point to the true top, and the gap of 3.1 eV is HSE06's by our DFT code.", "With r²SCAN, VASP also relaxed the states that are stable or nearly so in a larger supercell, of 184 atoms whose images lie 13.0 Å apart, and corrected them likewise. That changed their energies by −0.01 eV at +1. HSE06 wasn't run in that cell, and its energies at those charges are given the same changes.", "As the Fermi level rises through the gap, the defect's charge goes from +1 to 0. (+1/0) is shallow: no deeper state of its electron was found, and a hydrogen-like model with a calculated band mass of 0.35 free-electron masses binds it by roughly 0.049 eV. No negative state was found to be stable in the gap.", "Counting from the valence-band top, the study from r²SCAN's energies, in the same gap, has (+1/0) shallow, about 0.049 eV from the conduction-band bottom by a hydrogen-like model.", "At a charge of +1, it has 4 C at 1.82 Å, where Si had 4 C at 1.88 Å.", "In HSE06 some of the charge is in a band at a charge of 0, so that state is left out.", "The defect's own relaxation in HSE06 gained 0.00 eV at +1.", "The levels on the other site are only for information, and are from r²SCAN's energies in the first supercell, counted from HSE06's valence-band top. On Si2 it costs 0.05 eV more in mid-gap, and has (+1/0) shallow, about 0.049 eV from the conduction-band bottom by a hydrogen-like model.", "These further numbers aren't settled. A state at a charge of 0 isn't counted, since some of the charge is in a band. If it is counted, then by HSE06's own states, at +1 and 0, (+1/0) lies 0.07 eV inside the conduction band. The energy of so spread an electron depends on the cell. At its one k-point, the perfect crystal's lowest empty level lies 0.43 eV above the conduction-band bottom, and the electron gains up to 0.13 eV by exchange with itself.", "A shallow level's depth isn't the hybrid's own, since the model takes its mass and permittivity from the study in r²SCAN. HSE06 often makes so wide a gap too narrow, by a few tenths of an eV or, in the widest, by over 2 eV, so levels may lie further from one edge or both than is given, and one just inside the true gap may be missed.", "The remaining notes are on the crystal's structure and ground state.", "Another structure of this formula is level with the crystal within the error of its estimate. The estimate rests on a stored DFT result in VASP's r²SCAN, shifted by a fit to the scale of our DFT code's r²SCAN. Only the shift depends on a structure that a learned potential relaxed."]}, "run_times": {"this_property": ["Our DFT code, r²SCAN single point (8 atoms, 192 k-points): 10 s on 4 vCPUs (Intel Xeon).", "Our DFT code, HSE06 single point with band energies (8 atoms, 192 k-points, bands at 2 k-points): 10 s on 16 vCPUs (Intel Xeon).", "Our DFT code, r²SCAN single point with band energies (8 atoms, 300 k-points, bands at 4 k-points): 7 s on 4 vCPUs (Intel Xeon).", "Our DFT code, r²SCAN DFPT Γ-point phonons, permittivity and Born charges with their ground state (8 atoms, 192 k-points, 192-point k-mesh for the density and further k-points of its own for the field's response): 13 s on 16 vCPUs (Intel Xeon).", "pydefect, finite-size charge corrections, 16 runs: 2 to 4 s each on 4 vCPUs (AMD EPYC), summing to 36 s.", "Its runs, timed or not, include those on the perfect crystal, and the semilocal search for the defect's structures."]}}